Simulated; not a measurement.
{"formula": "Sc8Co2Ru", "space_group": "C2/m", "property": "relaxed structure and formation energy", "method": {"name": "r²SCAN", "program": "dft", "known_error": "On alloys and other crystals with few anions or none in our tests, it missed measured formation enthalpies by 0.05 eV per atom and volumes by 1.5% on average. Its competing phases and elements may have used one too. Put on one zero, their energies agreed within 0.13 meV per atom in nine of ten, but about one magnetic run in fifty ended in another state."}, "notes": ["A learned potential took the relaxation's first steps, and DFT finished it. No distortion of lower symmetry was looked for, except any that an order of spins or orbitals brings, so the crystal may be unstable against one.", "The hull is built from a list of measured and predicted phases of these elements, in the same method. Most of those were relaxed by a learned potential and then loosely by DFT, which in a few left the potential's cell as it was.", "In our tests the cohesive energies of 22 transition metals missed by 0.4 eV per atom on average, and a compound carries its elements' errors in proportion.", "The states at the Fermi level are averaged over about 0.1 eV.", "A label such as Sc1 counts that element's sites, in the structure's order.", "Our list of phases has no other structure of this formula, so none was compared.", "r²SCAN puts the magnetic metals Cr, Fe and Co too low in energy beside many of their compounds, so one that has been made can seem unstable, most of all where that element is among its competing phases. In our tests, the formation energies of CoSb, Co₂P, Zr₂Co, HfCo₂, FeGe, FeSi and Cr₃Si lay about 0.1 to 0.2 eV per atom above measured ones, but those of Pt's alloys with Cr or Fe (CrPt₃, FePt, FePt₃ and Fe₃Pt) lay about as far below."], "structure": {"cell": {"a": 15.64, "b": 4.604, "c": 6.247, "beta": 108.36}, "sites": [["Sc", "4i", 0.0985, 0, 0.4601], ["Sc", "4i", 0.1719, 0, 0.9712], ["Sc", "4i", 0.3028, 0, 0.687], ["Sc", "4i", 0.4663, 0, 0.2067], ["Co", "4i", 0.3174, 0, 0.3111], ["Ru", "2a", 0, 0, 0]], "relaxed_in": "r²SCAN", "before_relaxation": {"source": "a calculated one from the Alexandria database", "space_group": "C2/m", "cell": {"a": 15.693, "b": 4.599, "c": 6.272, "beta": 108.42}, "sites": [["Sc", "4i", 0.0979, 0, 0.4592], ["Sc", "4i", 0.1718, 0, 0.9703], ["Sc", "4i", 0.3028, 0, 0.6887], ["Sc", "4i", 0.4667, 0, 0.2081], ["Co", "4i", 0.3166, 0, 0.3078], ["Ru", "2a", 0, 0, 0]]}}, "values": {"formation_energy_eV_per_atom": -0.209, "energy_above_hull_meV_per_atom": 39, "cohesive_energy_eV_per_atom": 4.57, "band_gap_eV": 0.0, "states_at_fermi_level_per_eV_per_atom": 1.05, "unenhanced_sommerfeld_coefficient_mJ_per_K2_per_mol_of_atoms": 2.48, "density_g_per_cm3": 4.5, "volume_Å3_per_atom": 19.41, "magnetic_order": "none", "dimensions_of_bonding": 3, "is_polar": false, "nearest_neighbours_Å": {"Sc–Co": 2.43, "Sc–Ru": 2.75}, "neighbours": {"Sc1": "1 Ru at 2.80 Å, 2 Co at 2.81 Å and 10 Sc at 3.03 to 3.58 Å", "Sc2": "3 Co (1 at 2.58 and 2 at 2.94 Å), 1 Ru at 2.75 Å and 9 Sc at 3.03 to 3.58 Å", "Sc3": "3 Co (1 at 2.43 and 2 at 2.98 Å) and 10 Sc at 3.06 to 3.46 Å", "Sc4": "1 Co at 2.61 Å, 2 Ru at 2.77 Å and 10 Sc at 3.08 to 3.48 Å", "Co": "9 Sc at 2.43 to 2.98 Å", "Ru": "8 Sc (2 at 2.75, 4 at 2.77 and 2 at 2.80 Å) [cube]"}, "lowest_mixture_of_other_formulas": [{"formula": "ScCo", "space_group": "Pm-3m", "share_of_atoms": 0.364, "formation_energy_eV_per_atom": -0.295, "structure_is_from": "the Materials Project"}, {"formula": "Sc11Ru4", "space_group": "Fm-3m", "share_of_atoms": 0.341, "formation_energy_eV_per_atom": -0.411, "structure_is_from": "the Materials Project"}, {"formula": "Sc", "share_of_atoms": 0.295}], "energy_above_that_mixture_meV_per_atom": 39}, "notes_on_the_results": {"notes": ["The formation energy is relative to hcp Sc (ferromagnetic in r²SCAN, unlike the real metal; the moments lower it by about 40 meV per atom), ferromagnetic fcc Co (lower in r²SCAN than its usual form) and hcp Ru.", "The relaxed crystal is itself among the listed phases, one from Alexandria.", "No lower state came from starting with parallel or opposed spins."]}, "run_times": {"relaxation_and_ground_state": ["The learned potential PET-OMat, first guess at the structure, which DFT may not use (11 atoms): 8 s on 4 vCPUs (Intel Xeon).", "r²SCAN single point, 5 runs (11 atoms): from 19 s (240 k-points, light settings) to 50 s (48 k-points, spin-polarised) on 4 vCPUs (AMD EPYC), summing to 2.2 min.", "r²SCAN single point, 19 runs: from 9 s (11 atoms, 288 k-points, light settings) to 92 s (22 atoms, 144 k-points, spin-polarised, light settings) on 16 vCPUs (AMD EPYC), summing to 9.2 min.", "r²SCAN relaxation (11 atoms, 200 k-points, 5 steps): 16 s on 16 vCPUs (AMD EPYC).", "r²SCAN single point with band energies (11 atoms, 243 k-points, bands at 338 k-points): 18 s on 16 vCPUs (AMD EPYC).", "Together these used 2.7 vCPU-hours."]}}